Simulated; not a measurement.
{"formula": "YCoO3", "space_group": "Pnma", "property": "point defect", "of": {"defect": "interstitial Co"}, "method": {"name": "HSE06 supercell at one k-point, with the atoms held where r²SCAN left them after a search in PBEsol, and corrected for its size", "program": "VASP 6.6.1, with our DFT code for the band gap and the permittivities, and pydefect 0.10.1 for the correction"}, "notes": ["Charges from +3 to +1 were calculated, in a supercell of 80 atoms whose images lie 10.3 Å apart. There, at one mean-value k-point, away from Γ, VASP relaxed 19 defect structures with PBEsol, and then, with r²SCAN, the best at each charge that the defect held. A relaxation stops, often at its first step in the second functional, once it is predicted to gain under 4 meV more in the first or 8 meV in the second, and that gain is counted. One that runs out of steps may have up to 50 meV left. The size correction (after Kumagai and Oba) uses a static permittivity of 16.7 to 17.5 by axis.", "Where Co has a partly filled d or f shell, its levels are less sure, since its structures and spins come from semilocal functionals, and a hybrid too can misplace such a shell.", "Only its likeliest places were calculated, so a lower one may have been missed. Only the nearest neighbours are listed, so longer bonds may be left out. The host's Co may turn high-spin beside a defect, which wasn't sought, so lower states may have been missed.", "HSE06 may make the gap of a non-magnetic compound of Co far too wide, as it does pyrite's by over 1 eV, so levels may lie nearer one edge or both than is given.", "The remaining notes are on the crystal's structure and ground state.", "A real form can lie above another if it is made at high pressure or temperature. DFT can also misrank two forms, as r²SCAN puts rutile above anatase, and hcp Co above bcc."], "caution": "Some of these results are doubtful; see the notes after them.", "values": {"host_band_gap_eV": 3.17, "stable_charges": null, "transition_levels": [{"charges": "+2/+1", "above_valence_band_eV": 1.75, "below_conduction_band_eV": 1.42}, {"charges": "+1/0", "above_valence_band_eV": null, "below_conduction_band_eV": null}]}, "structure": {"cell": {"a": 5.413, "b": 7.358, "c": 5.131}, "sites": [["Y", "4c", 0.0697, 0.25, 0.4816], ["Co", "4a", 0, 0, 0], ["O", "4c", 0.4739, 0.25, 0.5968], ["O", "8d", 0.2, 0.5488, 0.6945]], "relaxed_in": "r²SCAN", "starting_structure": "a calculated one from the Materials Project"}, "ground_state": {"method": "r²SCAN", "program": "our DFT code", "energy_above_hull_meV_per_atom": 14, "magnetic_order": "none"}, "notes_on_the_results": {"notes": ["VASP then ran HSE06 on three of the defect's structures and on the perfect cell, with the atoms held. Those are the states that were stable in r²SCAN or might become so, with any other spin that lay lowest in PBEsol but that neither of the two could hold, and the hybrid hasn't tested any other charge. The valence-band top is the perfect cell's highest level, moved by r²SCAN's step from its k-point to the true top, and the gap of 3.2 eV is HSE06's by our DFT code.", "The study in r²SCAN has these doubts. At a charge of 0 no state was found that holds the electron tightly, but it may well trap itself on Co, so that charge's energy and levels aren't settled. The hybrid ran only on its structures, so a level beside a charge of 0 isn't settled here either.", "As the Fermi level rises through the gap, the defect's charge seems to go from +2 to +1, then 0. (+2/+1) lies 1.75 eV above the valence-band top and 1.42 eV below the conduction-band bottom. (+1/0) isn't settled: at a charge of 0, a further electron may well be held like the one before it, but this method can't show by how much. It isn't known whether the defect can turn negative.", "Counting from the valence-band top, the study from r²SCAN's energies, in the same gap, has (+3/+2) at 0.33 eV; (+2/+1) at 2.19 eV; (+1/0) not settled. Not all of that study's levels are settled.", "At a charge of +2, with three unpaired electrons and 83% of the atoms' spin on one Co, it has 4 O at 1.85 to 1.90 Å and 1 Co at 2.25 Å. At a charge of +1, with four unpaired electrons and 59% of the atoms' spin on one Co, it has 4 O at 1.83 to 1.94 Å.", "At a charge of +1, HSE06 leaves a force of 0.8 eV/Å, net of any in the perfect cell, on an atom, so that state might gain up to some tenths of an eV by relaxing.", "The remaining notes are on the crystal's structure and ground state.", "The crystal lies 14 meV per atom above another structure of this formula, one from our own calculations in space group P2_1/m.", "At its size, the gap in r²SCAN is typically 20 to 40% too narrow, by our tests, and can be under half the real one."], "on_the_method": {"known_error": "This sort of defect wasn't checked systematically, but donors' levels deeper than 0.1 eV were 0.3 eV from measured ones on average, and anion vacancies' 0.5 eV."}}, "run_times": {"this_property": ["Our DFT code, r²SCAN single point, 2 runs (20 atoms): 9 s (54 k-points) and 15 s (200 k-points) on 4 vCPUs (AMD EPYC).", "Our DFT code, HSE06 single point with band energies (20 atoms, 90 k-points, bands at 4 k-points): 3.4 min on 16 vCPUs (AMD EPYC).", "Our DFT code, r²SCAN single point with band energies (20 atoms, 96 k-points, bands at 4 k-points): 21 s on 4 vCPUs (AMD EPYC).", "Our DFT code, r²SCAN DFPT Γ-point phonons, permittivity and Born charges with their ground state (20 atoms, 120 k-points, further k-points of its own for the field's response): 3.2 min on 16 vCPUs (AMD EPYC).", "pydefect, finite-size charge corrections, 28 runs: 2 to 3 s each on 4 vCPUs, summing to 63 s.", "Its runs, timed or not, include those on the perfect crystal, and the semilocal search for the defect's structures."]}}